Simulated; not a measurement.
{"formula": "CsGeI3", "space_group": "R3m", "property": "the band gap in LAK, TASK, mTASK or HLE17, semilocal stand-ins for a hybrid", "method": {"name": "a meta-GGA made for gaps, starting from the crystal as relaxed in r²SCAN+rVV10", "program": "VASP 6.6.1", "settings": {"functional": "HLE17"}, "run_in": "HLE17", "in_general": "Each meta-GGA is self-consistent on the ground state's structure and magnetic order, without spin–orbit coupling. In our tests against measured gaps, mean errors for s–p semiconductors and wide-gap insulators were: TASK +0.1 and −0.5 eV, mTASK +0.4 and +0.5, LAK −0.2 and −2.4, HLE17 −0.3 and −1.7, and r²SCAN −0.6 and −2.5. All were low for oxides with empty d shells, and TASK averaged −0.7 in oxides and fluorides. VASP gives the levels, and our own scripts find the band edges. Any check in GPAW calls Libxc through a wrapper of our own for LAK and HLE17, and makes some of its PAW files afresh.", "caveats": ["HLE17's authors scaled its exchange and correlation empirically, partly to match semiconductors' measured band gaps, and this crystal may have been among those used."]}, "structure": {"cell": {"a": 8.322, "c": 10.51}, "sites": [["Cs", "3a", 0, 0, 0], ["Ge", "3a", 0, 0, 0.4682], ["I", "9b", 0.1657, 0.8343, 0.3367]], "relaxed_in": "r²SCAN+rVV10", "starting_structure": "a measured one from the Crystallography Open Database"}, "values": {"band_gap_in_HLE17_in_eV": 1.32, "excess_of_the_least_direct_gap_over_the_band_gap_in_HLE17_in_eV": 0}, "notes_on_the_results": {"notes": ["Band gap in HLE17, by VASP, on the structure that r²SCAN+rVV10 gave: 1.32 eV, direct, at the zone-boundary point k = (0, 0, 1.5). Here k is in the reciprocal axes of the conventional cell.", "Band gap in r²SCAN+rVV10 itself, by our DFT code in the ground state: 0.83 eV, direct, at the zone-boundary point k = (0, 0, 1.5)."]}, "run_times": {"this_calculation": ["VASP, HLE17 ground state and band-edge search (5 atoms, 108 k-points): 83 s on 16 vCPUs (Intel Xeon)."]}}